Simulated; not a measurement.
{"series": "the step X–H → H in one of that atom's back bonds (X is the site's own atom), at the dangling bonds in a stack of Si₂N₂O on Si(001)", "what_changes": "the site", "about": "These values are gathered from the members' own records, and the series may have further members that aren't given here. A pair of members is compared in the methods that have both. The methods disagree on it if two put it in opposite orders, each by more than any stated margin, and it's otherwise too close to tell if one is within that margin. Signs are counted likewise. A percentage is null where the mean size is within the margin. Agreement between methods doesn't show that they're right.", "quantities": [{"quantity": "the barrier from the start, in eV", "methods_and_checks": ["Plane-wave PAW DFT, with waves that fade out about a cutoff of 510 eV and end at 561, the one k-point (¼, ¼, ¼) and 0.01 eV of Gaussian smearing. A learned potential proposed each route, and r²SCAN and HSE06 each relaxed its ends and its elastic band, unless a member's note says otherwise. The other hybrids are single points on HSE06's path, and the other functionals on r²SCAN's. Each member has its own lowest route, so the partner atoms can differ, as well as what the series changes. A route has a start and an end. Each is this route's own local minimum, with the reactants or the products side by side, and their lowest form can lie well under it. Against 10 measured activation energies of H₂'s reaction with dangling bonds and of the H's loss, with zero-point terms, HSE06 was 0.35 eV off on average (16% of their size). That missed our marks, but beat predicting no change between like cases. The others' mean misses were: HISS 0.36 eV (17%), r²SCAN 0.39 eV (18%). At the Si and Ge of a channel, its barriers counted from H₂ in the gas were on average 0.33 eV too low (21%), and its energies to free an H atom 0.48 eV too high (18%). Some of the measured barriers count from H₂ dissolved in the oxide, which could move that first error by 0.1 eV (6%) either way. Those are all in Si, SiGe, SiC or SiO₂, and no other material's, passivant's or step's energy was checked."], "members": [{"member": "a dangling bond on Si, backed by three Si (a centre of the Pb family), at H119, 0.8 Å into the Si from interface 1, Si(001) under Si₂N₂O", "note": "In r²SCAN another route's end, with the products placed otherwise, lies 0.20 eV under this one's, so the barrier from there is that much higher.", "HSE06": 1.75, "HISS": 1.9, "r²SCAN": 1.68, "RPBE": 1.62}, {"member": "a dangling bond on Si, backed by three Si, at H120, 1.0 Å into the Si from interface 2, Si(001) under Si₂N₂O", "HSE06": 1.68, "HISS": 1.84, "r²SCAN": 1.63, "RPBE": 1.54}], "agreement": {"margin": 0.05, "all methods": {"on_each_member's_sign": {"agree": 2, "disagree": 0}, "on_each_pair's_order": {"agree": 0, "disagree": 0, "too_close_to_tell": 1}}, "HISS against HSE06": {"on_each_member's_sign": {"agree": 2, "disagree": 0}, "on_each_pair's_order": {"agree": 1, "disagree": 0}, "mean_difference": 0.155, "mean_absolute_difference_as_percent_of_the_mean_size": 9.0, "mean_absolute_difference_in_changes_between_members_as_percent_of_their_mean_size": 14.3}, "r²SCAN against HSE06": {"on_each_member's_sign": {"agree": 2, "disagree": 0}, "on_each_pair's_order": {"agree": 0, "disagree": 0, "too_close_to_tell": 1}, "mean_difference": -0.06, "mean_absolute_difference_as_percent_of_the_mean_size": 3.5, "mean_absolute_difference_in_changes_between_members_as_percent_of_their_mean_size": 28.6}, "RPBE against HSE06": {"on_each_member's_sign": {"agree": 2, "disagree": 0}, "on_each_pair's_order": {"agree": 1, "disagree": 0}, "mean_difference": -0.135, "mean_absolute_difference_as_percent_of_the_mean_size": 7.9, "mean_absolute_difference_in_changes_between_members_as_percent_of_their_mean_size": 14.3}}}, {"quantity": "the reverse barrier, in eV", "methods_and_checks": ["Plane-wave PAW DFT, with waves that fade out about a cutoff of 510 eV and end at 561, the one k-point (¼, ¼, ¼) and 0.01 eV of Gaussian smearing. A learned potential proposed each route, and r²SCAN and HSE06 each relaxed its ends and its elastic band, unless a member's note says otherwise. The other hybrids are single points on HSE06's path, and the other functionals on r²SCAN's. Each member has its own lowest route, so the partner atoms can differ, as well as what the series changes. A route has a start and an end. Each is this route's own local minimum, with the reactants or the products side by side, and their lowest form can lie well under it. Against 10 measured activation energies of H₂'s reaction with dangling bonds and of the H's loss, with zero-point terms, HSE06 was 0.35 eV off on average (16% of their size). That missed our marks, but beat predicting no change between like cases. The others' mean misses were: HISS 0.36 eV (17%), r²SCAN 0.39 eV (18%). At the Si and Ge of a channel, its barriers counted from H₂ in the gas were on average 0.33 eV too low (21%), and its energies to free an H atom 0.48 eV too high (18%). Some of the measured barriers count from H₂ dissolved in the oxide, which could move that first error by 0.1 eV (6%) either way. Those are all in Si, SiGe, SiC or SiO₂, and no other material's, passivant's or step's energy was checked."], "members": [{"member": "a dangling bond on Si, backed by three Si (a centre of the Pb family), at H119, 0.8 Å into the Si from interface 1, Si(001) under Si₂N₂O", "note": "In r²SCAN another route's end, with the products placed otherwise, lies 0.20 eV under this one's, so the barrier from there is that much higher.", "HSE06": 0.05, "HISS": 0.09, "r²SCAN": 0.03, "RPBE": 0.03}, {"member": "a dangling bond on Si, backed by three Si, at H120, 1.0 Å into the Si from interface 2, Si(001) under Si₂N₂O", "HSE06": 0.26, "HISS": 0.33, "r²SCAN": 0.23, "RPBE": 0.21}], "agreement": {"margin": 0.05, "all methods": {"on_each_member's_sign": {"agree": 1, "disagree": 0, "too_close_to_tell": 1}, "on_each_pair's_order": {"agree": 1, "disagree": 0}}, "HISS against HSE06": {"on_each_member's_sign": {"agree": 1, "disagree": 0, "too_close_to_tell": 1}, "on_each_pair's_order": {"agree": 1, "disagree": 0}, "mean_difference": 0.055, "mean_absolute_difference_as_percent_of_the_mean_size": 35.5, "mean_absolute_difference_in_changes_between_members_as_percent_of_their_mean_size": 14.3}, "r²SCAN against HSE06": {"on_each_member's_sign": {"agree": 1, "disagree": 0, "too_close_to_tell": 1}, "on_each_pair's_order": {"agree": 1, "disagree": 0}, "mean_difference": -0.025, "mean_absolute_difference_as_percent_of_the_mean_size": 16.1, "mean_absolute_difference_in_changes_between_members_as_percent_of_their_mean_size": 4.8}, "RPBE against HSE06": {"on_each_member's_sign": {"agree": 1, "disagree": 0, "too_close_to_tell": 1}, "on_each_pair's_order": {"agree": 1, "disagree": 0}, "mean_difference": -0.035, "mean_absolute_difference_as_percent_of_the_mean_size": 22.6, "mean_absolute_difference_in_changes_between_members_as_percent_of_their_mean_size": 14.3}}}, {"quantity": "the reaction energy, in eV", "methods_and_checks": ["Plane-wave PAW DFT, with waves that fade out about a cutoff of 510 eV and end at 561, the one k-point (¼, ¼, ¼) and 0.01 eV of Gaussian smearing. A learned potential proposed each route, and r²SCAN and HSE06 each relaxed its ends and its elastic band, unless a member's note says otherwise. The other hybrids are single points on HSE06's path, and the other functionals on r²SCAN's. Each member has its own lowest route, so the partner atoms can differ, as well as what the series changes. A route has a start and an end. Each is this route's own local minimum, with the reactants or the products side by side, and their lowest form can lie well under it. Against 10 measured activation energies of H₂'s reaction with dangling bonds and of the H's loss, with zero-point terms, HSE06 was 0.35 eV off on average (16% of their size). That missed our marks, but beat predicting no change between like cases. The others' mean misses were: HISS 0.36 eV (17%), r²SCAN 0.39 eV (18%). At the Si and Ge of a channel, its barriers counted from H₂ in the gas were on average 0.33 eV too low (21%), and its energies to free an H atom 0.48 eV too high (18%). Some of the measured barriers count from H₂ dissolved in the oxide, which could move that first error by 0.1 eV (6%) either way. Those are all in Si, SiGe, SiC or SiO₂, and no other material's, passivant's or step's energy was checked."], "members": [{"member": "a dangling bond on Si, backed by three Si (a centre of the Pb family), at H119, 0.8 Å into the Si from interface 1, Si(001) under Si₂N₂O", "note": "In r²SCAN another route's end, with the products placed otherwise, lies 0.20 eV under this one's, so the barrier from there is that much higher.", "HSE06": 1.7, "HISS": 1.81, "r²SCAN": 1.64, "RPBE": 1.58}, {"member": "a dangling bond on Si, backed by three Si, at H120, 1.0 Å into the Si from interface 2, Si(001) under Si₂N₂O", "HSE06": 1.42, "HISS": 1.51, "r²SCAN": 1.39, "RPBE": 1.34}], "agreement": {"margin": 0.05, "all methods": {"on_each_member's_sign": {"agree": 2, "disagree": 0}, "on_each_pair's_order": {"agree": 1, "disagree": 0}}, "HISS against HSE06": {"on_each_member's_sign": {"agree": 2, "disagree": 0}, "on_each_pair's_order": {"agree": 1, "disagree": 0}, "mean_difference": 0.1, "mean_absolute_difference_as_percent_of_the_mean_size": 6.4, "mean_absolute_difference_in_changes_between_members_as_percent_of_their_mean_size": 7.1}, "r²SCAN against HSE06": {"on_each_member's_sign": {"agree": 2, "disagree": 0}, "on_each_pair's_order": {"agree": 1, "disagree": 0}, "mean_difference": -0.045, "mean_absolute_difference_as_percent_of_the_mean_size": 2.9, "mean_absolute_difference_in_changes_between_members_as_percent_of_their_mean_size": 10.7}, "RPBE against HSE06": {"on_each_member's_sign": {"agree": 2, "disagree": 0}, "on_each_pair's_order": {"agree": 1, "disagree": 0}, "mean_difference": -0.1, "mean_absolute_difference_as_percent_of_the_mean_size": 6.4, "mean_absolute_difference_in_changes_between_members_as_percent_of_their_mean_size": 14.3}}}, {"quantity": "the top's height over the separated reactants, with the site neutral, any molecule in the gas and any carrier at the band edge of Si, in eV", "methods_and_checks": ["Plane-wave PAW DFT, with waves that fade out about a cutoff of 510 eV and end at 561, the one k-point (¼, ¼, ¼) and 0.01 eV of Gaussian smearing. A learned potential proposed each route, and r²SCAN and HSE06 each relaxed its ends and its elastic band, unless a member's note says otherwise. The other hybrids are single points on HSE06's path, and the other functionals on r²SCAN's. Each member has its own lowest route, so the partner atoms can differ, as well as what the series changes. A route has a start and an end. Each is this route's own local minimum, with the reactants or the products side by side, and their lowest form can lie well under it. Against 10 measured activation energies of H₂'s reaction with dangling bonds and of the H's loss, with zero-point terms, HSE06 was 0.35 eV off on average (16% of their size). That missed our marks, but beat predicting no change between like cases. The others' mean misses were: HISS 0.36 eV (17%), r²SCAN 0.39 eV (18%). At the Si and Ge of a channel, its barriers counted from H₂ in the gas were on average 0.33 eV too low (21%), and its energies to free an H atom 0.48 eV too high (18%). Some of the measured barriers count from H₂ dissolved in the oxide, which could move that first error by 0.1 eV (6%) either way. Those are all in Si, SiGe, SiC or SiO₂, and no other material's, passivant's or step's energy was checked."], "members": [{"member": "a dangling bond on Si, backed by three Si (a centre of the Pb family), at H119, 0.8 Å into the Si from interface 1, Si(001) under Si₂N₂O", "note": "In r²SCAN another route's end, with the products placed otherwise, lies 0.20 eV under this one's, so the barrier from there is that much higher.", "HSE06": 1.75, "HISS": 1.9, "r²SCAN": 1.68, "RPBE": 1.62}, {"member": "a dangling bond on Si, backed by three Si, at H120, 1.0 Å into the Si from interface 2, Si(001) under Si₂N₂O", "HSE06": 1.68, "HISS": 1.84, "r²SCAN": 1.63, "RPBE": 1.54}], "agreement": {"margin": 0.05, "all methods": {"on_each_member's_sign": {"agree": 2, "disagree": 0}, "on_each_pair's_order": {"agree": 0, "disagree": 0, "too_close_to_tell": 1}}, "HISS against HSE06": {"on_each_member's_sign": {"agree": 2, "disagree": 0}, "on_each_pair's_order": {"agree": 1, "disagree": 0}, "mean_difference": 0.155, "mean_absolute_difference_as_percent_of_the_mean_size": 9.0, "mean_absolute_difference_in_changes_between_members_as_percent_of_their_mean_size": 14.3}, "r²SCAN against HSE06": {"on_each_member's_sign": {"agree": 2, "disagree": 0}, "on_each_pair's_order": {"agree": 0, "disagree": 0, "too_close_to_tell": 1}, "mean_difference": -0.06, "mean_absolute_difference_as_percent_of_the_mean_size": 3.5, "mean_absolute_difference_in_changes_between_members_as_percent_of_their_mean_size": 28.6}, "RPBE against HSE06": {"on_each_member's_sign": {"agree": 2, "disagree": 0}, "on_each_pair's_order": {"agree": 1, "disagree": 0}, "mean_difference": -0.135, "mean_absolute_difference_as_percent_of_the_mean_size": 7.9, "mean_absolute_difference_in_changes_between_members_as_percent_of_their_mean_size": 14.3}}}]}